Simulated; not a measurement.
{"property": "XPS core-level shifts at a defect", "host": "wurtzite ZnO", "formula": "ZnO", "space_group": "P6_3mc", "defect": "Sn on a site of Zn next to an interstitial H", "symbol": "Sn_Zn–H_i(+1)", "charge": 1, "series": ["Core-level shifts of Sn in wurtzite ZnO", "Core-level shifts of the host's atoms around a guest on a site of Zn next to an interstitial H in wurtzite ZnO"], "method": "Every value is calculated by DFT, and not measured, in the plane-wave PAW program VASP 6.6.1. The cell has 140 sites, on a lattice from r²SCAN in our DFT code, with one mean-value k-point, a cutoff of 410 eV, a finer grid for the density than usual and the PAW files H, O, Sn_d and Zn. The start is the lowest state of this charge in an earlier search of many sites, shapes and spins, in r²SCAN and HSE06. Its relaxation is in the meta-GGA r²SCAN, as a closed shell. That state's bonds, charges and core levels are used to choose at most three atoms, within 5.5 Å of the defect. On that structure, r²SCAN, the screened hybrid HSE06 and the GGA PBEsol give each one's binding energy as the difference of two total energies (ΔSCF), without and with a whole core hole. Its electron leaves the cell, the valence electrons relax, and the atoms and the other core electrons are held. The hole has no spin, and there is no spin–orbit coupling. Such an energy holds a constant of the PAW file, so only its shift is given, from a reference in the same supercell. Our own code aligns each cell with the perfect one by its far atoms' core levels, and takes out the potential of a charged defect's images, as Kumagai and Oba's point charges (Phys. Rev. B 89, 195205) in the crystal's calculated static permittivity. Bader charges are from critic2, with the smooth valence density summed in the whole density's basins, so they can differ from all-electron ones. The warm-ups start from neutral atoms' density, which in a charged cell draws a harmless warning from VASP's mixer (BRMIX).", "definitions": "A positive shift is to a higher binding energy. It's that between two peaks of one sample, with one Fermi level, in the limit of few defects. A defect that moves the Fermi level also moves all the peaks together, which isn't counted. A charged defect's own potential is counted, with no screening by free carriers or by a nearby defect of the other sign. The initial-state part is from the Kohn–Sham core level in the ground state, and the screening part is the rest, which is negative where the electrons screen the hole better than at the reference. The final state is the one that an SCF with a closed shell reached, and there are no satellites, widths or intensities. Few atoms lie beside a dilute defect, so a shift doesn't show that its peak could be seen. A small v is a vacancy.", "lab_check": "This method missed its lab check, whose mark was a mean miss of 25%. On 36 shifts of a host's atom with one or two known bonds changed, r²SCAN's mean miss was 0.63 eV, or 56% of the measured shifts' mean size (59% in HSE06 and 52% in PBEsol). Of the 34 that were measured at 0.3 eV or more, it gave 33 the right sign and 1 almost no shift, but it gave the smaller shift of Si–H in silicon the wrong sign. All are lines of O, C, Si, Ge or As, so no metal's line was checked, and none was measured at a lone defect in a bulk crystal. They are of the same bond at a surface, at an interface or in a film, where its strain, screening and charge differ. Our shift was too large in 13 of the 14 where our defect was charged (mostly O–H), and too small in 15 of the 22 where it was neutral. On 6 shifts between two forms of a guest, mostly in heavily doped or implanted samples, r²SCAN's mean miss was 2.55 eV (89%), with every sign right. Most of that miss is from two shifts in SiO₂ between forms of opposite charge, which it made about 2.5 times too large.", "known_error": "In our tests in r²SCAN, a cell about twice as large moved 35 shifts at 16 charged defects by a mean 0.02 eV (1.5% of their mean size) and at most 0.08, and 12 shifts at 6 neutral ones by a mean 0.04 eV (6%) and at most 0.15, at a deep defect in silicon. A cutoff of 600 eV with harder PAW files for the light elements moved 20 shifts by a mean 0.01 eV (0.7%). Like atoms' core levels in the perfect cells differ by up to 0.04 eV, and mostly by under 0.01, so a shift of under 0.1 eV means little. Searching 61 defects again, with three times the random moves, found a lower state at 7 of their 183 stable charges (4%).", "notes": ["H has no core level."], "lines": [{"line": "Sn 3d", "atom": "Sn1", "which": "the defect's own Sn", "neighbours_in_r²SCAN": "3 O at 2.09 to 2.10 Å", "Bader_charge_in_r²SCAN_e": 1.42, "against": "the line of Sn_Zn(+2) in the same crystal", "shift_eV": {"r²SCAN": -1.73, "HSE06": -1.93, "PBEsol": -1.53}, "agreement_between_methods": "The three methods agree on the sign. They span 0.40 eV, or 23% of their mean size.", "parts_in_r²SCAN_eV": {"initial_state": -1.55, "screening": -0.18}, "alignment_and_images_included_in_r²SCAN_eV": -0.35, "reference_sites_in_r²SCAN": [{"neighbours": "4 O at 1.97 to 1.99 Å", "Bader_charge_e": 2.32}]}, {"line": "O 1s", "atom": "O3", "which": "an O that is bonded to H, and is on or near a site of its own, 1.0 Å from the nearest part of the defect", "neighbours_in_r²SCAN": "1 H at 0.98 Å and 3 Zn at 2.03 to 2.04 Å", "Bader_charge_in_r²SCAN_e": -1.27, "against": "the line of O in the perfect crystal", "shift_eV": {"r²SCAN": 1.69, "HSE06": 1.74, "PBEsol": 1.58}, "agreement_between_methods": "The three methods agree on the sign. They span 0.16 eV, or 10% of their mean size.", "parts_in_r²SCAN_eV": {"initial_state": 1.18, "screening": 0.51}, "alignment_and_images_included_in_r²SCAN_eV": 0.52, "reference_sites_in_r²SCAN": [{"neighbours": "4 Zn at 1.97 to 1.98 Å", "Bader_charge_e": -1.27}]}, {"line": "Zn 2p", "atom": "Zn10", "which": "of the Zn at and around the defect, the one with the largest initial-state shift, which is on or near a site of its own, 2.3 Å from the nearest part of the defect", "neighbours_in_r²SCAN": "4 O at 1.94 to 2.03 Å", "Bader_charge_in_r²SCAN_e": 1.26, "against": "the line of Zn in the perfect crystal", "shift_eV": {"r²SCAN": 0.69, "HSE06": 0.68, "PBEsol": 0.66}, "agreement_between_methods": "The three methods agree on the sign. They span 0.03 eV, or 4% of their mean size.", "parts_in_r²SCAN_eV": {"initial_state": 0.79, "screening": -0.1}, "alignment_and_images_included_in_r²SCAN_eV": 0.52, "reference_sites_in_r²SCAN": [{"neighbours": "4 O at 1.97 to 1.98 Å", "Bader_charge_e": 1.27}]}], "structure_in_r²SCAN": {"shape": "One Sn lies on a 4-fold site of Zn, with 3 O at 2.09 to 2.10 Å. One H lies between the sites, with 1 O at 0.98 Å. Those two atoms are 3.72 Å apart.", "largest_force_eV_per_Å": 0.02, "triplet_above_the_closed_shell_at_this_structure_and_k_point_eV": 1.92, "nearest_and_most_shifted_atoms": {"columns": "atom, x, y and z (Å from the defect's middle), Bader charge (e), and initial-state shift (eV; O 1s, Sn 3d and Zn 2p) from its own site in the perfect crystal, or for one of the defect's own atoms from its reference", "rows": ["Sn1 -0.002 1.755 0.609 +1.42 -1.55", "H2 0.002 -1.755 -0.609 +0.57 –", "O3 -0.001 -0.818 -0.333 -1.27 +1.18", "O4 1.653 -2.861 -0.005 -1.28 +0.27", "O5 -1.656 -2.861 -0.007 -1.28 +0.28", "O6 -1.617 2.959 0.037 -1.29 +0.78", "O7 1.615 2.956 0.037 -1.28 +0.78", "O8 -0.002 2.031 2.695 -1.28 +0.72", "Zn9 1.751 -1.000 0.677 +1.26 +0.78", "Zn10 -1.752 -1.000 0.675 +1.26 +0.79", "Zn11 -0.003 -3.756 0.657 +1.27 +0.42", "Zn12 -0.003 0.020 -2.192 +1.27 +0.73", "Zn13 1.666 -2.777 -2.004 +1.27 +0.42", "Zn14 -1.669 -2.777 -2.007 +1.27 +0.42", "O15 -0.001 -3.661 -2.585 -1.27 +0.33", "O16 1.662 -0.908 -2.655 -1.27 +0.30", "Zn17 -0.002 0.081 3.265 +1.27 +0.64"]}, "references": {"Sn_Zn(+2)": "One Sn lies on a 4-fold site of Zn, with 4 O at 1.97 to 1.99 Å."}, "primitive_cell_Å": ["3.2354 0.0000 0.0000", "-1.6177 2.8020 0.0000", "0.0000 0.0000 5.2115"], "supercell_matrix": [[2, 4, -1], [1, -3, -1], [-4, -3, -1]], "nearest_image_Å": 12.4}, "run_times": ["r²SCAN relaxation in VASP, with core levels and a triplet's single point, 2 runs (140 to 141 atoms): 873 to 1,095 s each on 16 vCPUs (AMD EPYC).", "r²SCAN relaxation of the perfect cell in VASP, with core levels (140 atoms): 606 s on 16 vCPUs (AMD EPYC).", "r²SCAN single point in VASP, and its Bader charges in critic2, 3 runs (140 to 141 atoms): 293 to 525 s each on 16 vCPUs (AMD EPYC).", "r²SCAN single points without a core hole and with each, in VASP, from a semilocal warm-up, 4 runs (140 to 141 atoms): 648 to 1,594 s each on 16 vCPUs (AMD EPYC, Intel Xeon).", "HSE06 single point without a core hole, in VASP, from a semilocal warm-up, 3 runs (140 to 141 atoms): 999 to 1,741 s each on 16 vCPUs (AMD EPYC, Intel Xeon).", "HSE06 single point with a core hole, in VASP, from a semilocal warm-up, 6 runs (140 to 141 atoms): 1,057 to 1,996 s each on 16 vCPUs (AMD EPYC, Intel Xeon).", "PBEsol single points without a core hole and with each, in VASP, from a semilocal warm-up, 4 runs (140 to 141 atoms): 402 to 693 s each on 16 vCPUs (AMD EPYC).", "PBEsol single point without a core hole, in VASP, from a semilocal warm-up (140 atoms): 241 s on 16 vCPUs (AMD EPYC)."]}